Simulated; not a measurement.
{"formula": "Hf3SiO8", "space_group": "I-42m", "property": "core-level binding energy in X-ray photoemission", "of": {"line": "O 1s"}, "method": {"name": "HSE06 without the valence electrons' spin–orbit coupling, with a core electron taken out of one atom in a supercell of 96 atoms, and the valence electrons relaxed (ΔSCF)", "program": "dft", "known_error": "In our tests without moments, this calculation in HSE06 missed 25 measured lines of B to Ti by 0.45 eV on average, mostly on the low side."}, "notes": ["The hole leaves the supercell charged. The DFT code adds 0.47 eV for its periodic images, with the electrons' permittivity of 4.2 to 4.4 that it gives in r²SCAN.", "Counted from the valence band's top, an energy tells as much of that top as of the atom's charge, and a spectrum that is counted from the Fermi level would lie higher.", "The sites of O are numbered as the structure lists them, and a value without a site is the mean over its atoms.", "The energies are the calculation's own, with no measured line to set their scale. In the supercell, the DFT code's search for a lower state of the electrons was off. Satellites, vibrations and surfaces are left out.", "The remaining notes are on the crystal's structure and ground state.", "The gap in r²SCAN is typically 20 to 30% too narrow, by our tests."], "values": {"binding_energy_from_the_valence_band_top_eV": 526.92, "binding_energy_from_the_valence_band_top_by_site_eV": {"O1": 526.66, "O2": 527.17}, "counted_from": "the valence band's top"}, "structure": {"cell": {"a": 4.934, "c": 10.405}, "sites": [["Hf", "2a", 0, 0, 0], ["Hf", "4d", 0, 0.5, 0.25], ["Si", "2b", 0, 0, 0.5], ["O", "8i", 0.19, 0.19, 0.1614], ["O", "8i", 0.2026, 0.2026, 0.4162]], "relaxed_in": "r²SCAN", "starting_structure": "an ordered model of a disordered alloy, made by putting other elements into a structure from the Materials Project or the Crystallography Open Database and relaxing it with the learned potential PET-OMat"}, "ground_state": {"method": "r²SCAN", "program": "dft", "energy_above_hull_meV_per_atom": 58, "magnetic_order": "none"}, "notes_on_the_results": {"notes": ["The same calculation in plain r²SCAN gives a mean of 528.35 eV. Part of that difference is the core's own, and alike in all of the element's crystals."]}, "run_times": {"this_property": ["HSE06 single point (12 atoms, 72 k-points): 19 s on 16 vCPUs (AMD EPYC).", "r²SCAN DFPT permittivity and Born charges with their ground state (12 atoms, 75 k-points, further k-points of its own for the field's response): 19 s on 4 vCPUs (AMD EPYC).", "pydefect, image-charge correction: 2 s on 4 vCPUs (AMD EPYC).", "HSE06 ΔSCF core-level binding energy from a ground state and a spin-polarised core-hole run, 2 runs (96 atoms, 9 k-points): 49 to 51 min each on 32 vCPUs (AMD EPYC).", "r²SCAN single point (12 atoms, 72 k-points): 8 s on 4 vCPUs (AMD EPYC).", "r²SCAN ΔSCF core-level binding energy from a ground state and a spin-polarised core-hole run, 2 runs (96 atoms, 9 k-points): 2.6 to 3.3 min each on 16 vCPUs (AMD EPYC).", "Together these used 55 vCPU-hours."]}}